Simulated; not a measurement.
{"series": "the step X• + HCl → X–Cl + H (X is the site's own atom), at the dangling bonds in a stack of SiO₂ on Ge(001)", "what_changes": "the site", "about": "These values are gathered from the members' own records, and the series may have further members that aren't given here. A pair of members is compared in the methods that have both. The methods disagree on it if two put it in opposite orders, each by more than any stated margin, and it's otherwise too close to tell if one is within that margin. Signs are counted likewise. A percentage is null where the mean size is within the margin. Agreement between methods doesn't show that they're right.", "quantities": [{"quantity": "the reaction energy, in eV", "methods_and_checks": ["Plane-wave PAW DFT, with waves that fade out about a cutoff of 510 eV and end at 561, the one k-point (¼, ¼, ¼) and 0.01 eV of Gaussian smearing. A learned potential proposed each route, and r²SCAN and HSE06 each relaxed its ends and its elastic band, unless a member's note says otherwise. The other hybrids are single points on HSE06's path, and the other functionals on r²SCAN's. Each member has its own lowest route, so the partner atoms can differ, as well as what the series changes. A route has a start and an end. Each is this route's own local minimum, with the reactants or the products side by side, and their lowest form can lie well under it. A site alone was relaxed once from the clean stack's structure, with no search for lower forms. Against 10 measured activation energies of H₂'s reaction with dangling bonds and of the H's loss, with zero-point terms, HSE06 was 0.35 eV off on average (16% of their size). That missed our marks, but beat predicting no change between like cases. The others' mean misses were: HISS 0.36 eV (17%), r²SCAN 0.39 eV (18%). At the Si and Ge of a channel, its barriers counted from H₂ in the gas were on average 0.33 eV too low (21%), and its energies to free an H atom 0.48 eV too high (18%). Some of the measured barriers count from H₂ dissolved in the oxide, which could move that first error by 0.1 eV (6%) either way. Those are all in Si, SiGe, SiC or SiO₂, and no other material's, passivant's or step's energy was checked."], "members": [{"member": "a dangling bond on Ge, backed by three Ge, at H97, 0.7 Å into the Ge from interface 1, Ge(001) under SiO₂", "note": "In r²SCAN the H that is given off ends bonded to Ge92, and not as a free atom. In r²SCAN the program warned that an end may lie above its minimum, which would make the barrier from it too low. The hybrids' values are single points on r²SCAN's path. In r²SCAN another route's start, with the reactants placed otherwise, lies 0.66 eV under this one's, so the barrier from there is that much higher.", "HSE06": -0.23, "HISS": -0.11, "LC-ωPBE": 0.09, "r²SCAN": -0.37, "r²SCAN+rVV10": -0.37, "RPBE": -0.47}, {"member": "a dangling bond on Ge, backed by two Ge and one O, at H98, 0.6 Å into the Ge from interface 1, Ge(001) under SiO₂", "note": "In HSE06 and r²SCAN the H that is given off ends bonded to Ge86, and not as a free atom. In HSE06 and r²SCAN the program warned that an end may lie above its minimum, which would make the barrier from it too low. In HSE06 and r²SCAN an atom over 5 Å away moves by over 0.4 Å between the ends, so the energies may include a change in the stack itself. In HSE06 the path passes a well of at least 0.22 eV, so it is more than one step, and only one of its tops was climbed. In HSE06 the path dips at least 0.22 eV under its start on that side of the top, so the barrier from that dip is higher. In r²SCAN the path passes a well of at least 0.31 eV, so it is more than one step, and only one of its tops was climbed. In r²SCAN the path dips at least 0.31 eV under its start on that side of the top, so the barrier from that dip is higher.", "HSE06": 0.6, "HISS": 0.61, "LC-ωPBE": 0.53, "r²SCAN": 0.59, "r²SCAN+rVV10": 0.61, "RPBE": 0.53}, {"member": "a dangling bond on Si, backed by two O and one Ge, at H101, 1.1 Å into the amorphous SiO₂ from interface 2, Ge(001) under SiO₂", "note": "In r²SCAN another route's end, with the products placed otherwise, lies 0.32 eV under this one's, so the barrier from there is that much higher.", "HSE06": 0.08, "HISS": 0.01, "LC-ωPBE": -0.09, "r²SCAN": 0.07, "r²SCAN+rVV10": 0.08, "RPBE": 0.22}], "agreement": {"margin": 0.05, "all methods": {"on_each_member's_sign": {"agree": 1, "disagree": 2}, "on_each_pair's_order": {"agree": 2, "disagree": 1}}, "HISS against HSE06": {"on_each_member's_sign": {"agree": 2, "disagree": 0, "too_close_to_tell": 1}, "on_each_pair's_order": {"agree": 3, "disagree": 0}, "mean_difference": 0.02, "mean_absolute_difference_as_percent_of_the_mean_size": 22.0, "mean_absolute_difference_in_changes_between_members_as_percent_of_their_mean_size": 22.9}, "LC-ωPBE against HSE06": {"on_each_member's_sign": {"agree": 1, "disagree": 2}, "on_each_pair's_order": {"agree": 2, "disagree": 1}, "mean_difference": 0.0267, "mean_absolute_difference_as_percent_of_the_mean_size": 61.5, "mean_absolute_difference_in_changes_between_members_as_percent_of_their_mean_size": 59.0}, "r²SCAN against HSE06": {"on_each_member's_sign": {"agree": 3, "disagree": 0}, "on_each_pair's_order": {"agree": 3, "disagree": 0}, "mean_difference": -0.0533, "mean_absolute_difference_as_percent_of_the_mean_size": 17.6, "mean_absolute_difference_in_changes_between_members_as_percent_of_their_mean_size": 15.7}, "r²SCAN+rVV10 against HSE06": {"on_each_member's_sign": {"agree": 3, "disagree": 0}, "on_each_pair's_order": {"agree": 3, "disagree": 0}, "mean_difference": -0.0433, "mean_absolute_difference_as_percent_of_the_mean_size": 16.5, "mean_absolute_difference_in_changes_between_members_as_percent_of_their_mean_size": 18.1}, "RPBE against HSE06": {"on_each_member's_sign": {"agree": 3, "disagree": 0}, "on_each_pair's_order": {"agree": 3, "disagree": 0}, "mean_difference": -0.0567, "mean_absolute_difference_as_percent_of_the_mean_size": 49.5, "mean_absolute_difference_in_changes_between_members_as_percent_of_their_mean_size": 45.8}}}, {"quantity": "the reaction energy between the separated reactants and products, in eV", "methods_and_checks": ["Plane-wave PAW DFT, with waves that fade out about a cutoff of 510 eV and end at 561, the one k-point (¼, ¼, ¼) and 0.01 eV of Gaussian smearing. A learned potential proposed each route, and r²SCAN and HSE06 each relaxed its ends and its elastic band, unless a member's note says otherwise. The other hybrids are single points on HSE06's path, and the other functionals on r²SCAN's. Each member has its own lowest route, so the partner atoms can differ, as well as what the series changes. A route has a start and an end. Each is this route's own local minimum, with the reactants or the products side by side, and their lowest form can lie well under it. A site alone was relaxed once from the clean stack's structure, with no search for lower forms. Against 10 measured activation energies of H₂'s reaction with dangling bonds and of the H's loss, with zero-point terms, HSE06 was 0.35 eV off on average (16% of their size). That missed our marks, but beat predicting no change between like cases. The others' mean misses were: HISS 0.36 eV (17%), r²SCAN 0.39 eV (18%). At the Si and Ge of a channel, its barriers counted from H₂ in the gas were on average 0.33 eV too low (21%), and its energies to free an H atom 0.48 eV too high (18%). Some of the measured barriers count from H₂ dissolved in the oxide, which could move that first error by 0.1 eV (6%) either way. Those are all in Si, SiGe, SiC or SiO₂, and no other material's, passivant's or step's energy was checked."], "members": [{"member": "a dangling bond on Ge, backed by three Ge, at H97, 0.7 Å into the Ge from interface 1, Ge(001) under SiO₂", "note": "In r²SCAN the H that is given off ends bonded to Ge92, and not as a free atom. In r²SCAN the program warned that an end may lie above its minimum, which would make the barrier from it too low. The hybrids' values are single points on r²SCAN's path. In r²SCAN another route's start, with the reactants placed otherwise, lies 0.66 eV under this one's, so the barrier from there is that much higher.", "HSE06": 1.62, "HISS": 1.46, "LC-ωPBE": 1.33, "r²SCAN": 1.51, "RPBE": 2.22}, {"member": "a dangling bond on Ge, backed by two Ge and one O, at H98, 0.6 Å into the Ge from interface 1, Ge(001) under SiO₂", "note": "In HSE06 and r²SCAN the H that is given off ends bonded to Ge86, and not as a free atom. In HSE06 and r²SCAN the program warned that an end may lie above its minimum, which would make the barrier from it too low. In HSE06 and r²SCAN an atom over 5 Å away moves by over 0.4 Å between the ends, so the energies may include a change in the stack itself. In HSE06 the path passes a well of at least 0.22 eV, so it is more than one step, and only one of its tops was climbed. In HSE06 the path dips at least 0.22 eV under its start on that side of the top, so the barrier from that dip is higher. In r²SCAN the path passes a well of at least 0.31 eV, so it is more than one step, and only one of its tops was climbed. In r²SCAN the path dips at least 0.31 eV under its start on that side of the top, so the barrier from that dip is higher.", "HSE06": 1.85, "LC-ωPBE": 1.61, "r²SCAN": 1.77, "r²SCAN+rVV10": 1.53, "RPBE": 2.54}, {"member": "a dangling bond on Si, backed by two O and one Ge, at H101, 1.1 Å into the amorphous SiO₂ from interface 2, Ge(001) under SiO₂", "note": "In r²SCAN another route's end, with the products placed otherwise, lies 0.32 eV under this one's, so the barrier from there is that much higher.", "HSE06": 0.28, "HISS": 0.08, "LC-ωPBE": 0.01, "r²SCAN": 0.16, "r²SCAN+rVV10": -0.06, "RPBE": 0.92}]}, {"quantity": "the barrier from the start, in eV", "methods_and_checks": ["Plane-wave PAW DFT, with waves that fade out about a cutoff of 510 eV and end at 561, the one k-point (¼, ¼, ¼) and 0.01 eV of Gaussian smearing. A learned potential proposed each route, and r²SCAN and HSE06 each relaxed its ends and its elastic band, unless a member's note says otherwise. The other hybrids are single points on HSE06's path, and the other functionals on r²SCAN's. Each member has its own lowest route, so the partner atoms can differ, as well as what the series changes. A route has a start and an end. Each is this route's own local minimum, with the reactants or the products side by side, and their lowest form can lie well under it. A site alone was relaxed once from the clean stack's structure, with no search for lower forms. Against 10 measured activation energies of H₂'s reaction with dangling bonds and of the H's loss, with zero-point terms, HSE06 was 0.35 eV off on average (16% of their size). That missed our marks, but beat predicting no change between like cases. The others' mean misses were: HISS 0.36 eV (17%), r²SCAN 0.39 eV (18%). At the Si and Ge of a channel, its barriers counted from H₂ in the gas were on average 0.33 eV too low (21%), and its energies to free an H atom 0.48 eV too high (18%). Some of the measured barriers count from H₂ dissolved in the oxide, which could move that first error by 0.1 eV (6%) either way. Those are all in Si, SiGe, SiC or SiO₂, and no other material's, passivant's or step's energy was checked."], "members": [{"member": "a dangling bond on Ge, backed by two Ge and one O, at H98, 0.6 Å into the Ge from interface 1, Ge(001) under SiO₂", "note": "In HSE06 and r²SCAN the H that is given off ends bonded to Ge86, and not as a free atom. In HSE06 and r²SCAN the program warned that an end may lie above its minimum, which would make the barrier from it too low. In HSE06 and r²SCAN an atom over 5 Å away moves by over 0.4 Å between the ends, so the energies may include a change in the stack itself. In HSE06 the path passes a well of at least 0.22 eV, so it is more than one step, and only one of its tops was climbed. In HSE06 the path dips at least 0.22 eV under its start on that side of the top, so the barrier from that dip is higher. In r²SCAN the path passes a well of at least 0.31 eV, so it is more than one step, and only one of its tops was climbed. In r²SCAN the path dips at least 0.31 eV under its start on that side of the top, so the barrier from that dip is higher."}, {"member": "a dangling bond on Si, backed by two O and one Ge, at H101, 1.1 Å into the amorphous SiO₂ from interface 2, Ge(001) under SiO₂", "note": "In r²SCAN another route's end, with the products placed otherwise, lies 0.32 eV under this one's, so the barrier from there is that much higher.", "HSE06": 0.27, "HISS": 0.26, "LC-ωPBE": 0.19, "r²SCAN": 0.28, "r²SCAN+rVV10": 0.28, "RPBE": 0.32}]}, {"quantity": "the reverse barrier, in eV", "methods_and_checks": ["Plane-wave PAW DFT, with waves that fade out about a cutoff of 510 eV and end at 561, the one k-point (¼, ¼, ¼) and 0.01 eV of Gaussian smearing. A learned potential proposed each route, and r²SCAN and HSE06 each relaxed its ends and its elastic band, unless a member's note says otherwise. The other hybrids are single points on HSE06's path, and the other functionals on r²SCAN's. Each member has its own lowest route, so the partner atoms can differ, as well as what the series changes. A route has a start and an end. Each is this route's own local minimum, with the reactants or the products side by side, and their lowest form can lie well under it. A site alone was relaxed once from the clean stack's structure, with no search for lower forms. Against 10 measured activation energies of H₂'s reaction with dangling bonds and of the H's loss, with zero-point terms, HSE06 was 0.35 eV off on average (16% of their size). That missed our marks, but beat predicting no change between like cases. The others' mean misses were: HISS 0.36 eV (17%), r²SCAN 0.39 eV (18%). At the Si and Ge of a channel, its barriers counted from H₂ in the gas were on average 0.33 eV too low (21%), and its energies to free an H atom 0.48 eV too high (18%). Some of the measured barriers count from H₂ dissolved in the oxide, which could move that first error by 0.1 eV (6%) either way. Those are all in Si, SiGe, SiC or SiO₂, and no other material's, passivant's or step's energy was checked."], "members": [{"member": "a dangling bond on Ge, backed by two Ge and one O, at H98, 0.6 Å into the Ge from interface 1, Ge(001) under SiO₂", "note": "In HSE06 and r²SCAN the H that is given off ends bonded to Ge86, and not as a free atom. In HSE06 and r²SCAN the program warned that an end may lie above its minimum, which would make the barrier from it too low. In HSE06 and r²SCAN an atom over 5 Å away moves by over 0.4 Å between the ends, so the energies may include a change in the stack itself. In HSE06 the path passes a well of at least 0.22 eV, so it is more than one step, and only one of its tops was climbed. In HSE06 the path dips at least 0.22 eV under its start on that side of the top, so the barrier from that dip is higher. In r²SCAN the path passes a well of at least 0.31 eV, so it is more than one step, and only one of its tops was climbed. In r²SCAN the path dips at least 0.31 eV under its start on that side of the top, so the barrier from that dip is higher.", "HSE06": 0.72, "HISS": 0.95, "LC-ωPBE": 1.25, "r²SCAN": 0.67, "r²SCAN+rVV10": 0.67, "RPBE": 0.5}, {"member": "a dangling bond on Si, backed by two O and one Ge, at H101, 1.1 Å into the amorphous SiO₂ from interface 2, Ge(001) under SiO₂", "note": "In r²SCAN another route's end, with the products placed otherwise, lies 0.32 eV under this one's, so the barrier from there is that much higher.", "HSE06": 0.19, "HISS": 0.25, "LC-ωPBE": 0.28, "r²SCAN": 0.2, "r²SCAN+rVV10": 0.2, "RPBE": 0.1}], "agreement": {"margin": 0.05, "all methods": {"on_each_member's_sign": {"agree": 2, "disagree": 0}, "on_each_pair's_order": {"agree": 1, "disagree": 0}}, "HISS against HSE06": {"on_each_member's_sign": {"agree": 2, "disagree": 0}, "on_each_pair's_order": {"agree": 1, "disagree": 0}, "mean_difference": 0.145, "mean_absolute_difference_as_percent_of_the_mean_size": 31.9, "mean_absolute_difference_in_changes_between_members_as_percent_of_their_mean_size": 32.1}, "LC-ωPBE against HSE06": {"on_each_member's_sign": {"agree": 2, "disagree": 0}, "on_each_pair's_order": {"agree": 1, "disagree": 0}, "mean_difference": 0.31, "mean_absolute_difference_as_percent_of_the_mean_size": 68.1, "mean_absolute_difference_in_changes_between_members_as_percent_of_their_mean_size": 83.0}, "r²SCAN against HSE06": {"on_each_member's_sign": {"agree": 2, "disagree": 0}, "on_each_pair's_order": {"agree": 1, "disagree": 0}, "mean_difference": -0.02, "mean_absolute_difference_as_percent_of_the_mean_size": 6.6, "mean_absolute_difference_in_changes_between_members_as_percent_of_their_mean_size": 11.3}, "r²SCAN+rVV10 against HSE06": {"on_each_member's_sign": {"agree": 2, "disagree": 0}, "on_each_pair's_order": {"agree": 1, "disagree": 0}, "mean_difference": -0.02, "mean_absolute_difference_as_percent_of_the_mean_size": 6.6, "mean_absolute_difference_in_changes_between_members_as_percent_of_their_mean_size": 11.3}, "RPBE against HSE06": {"on_each_member's_sign": {"agree": 2, "disagree": 0}, "on_each_pair's_order": {"agree": 1, "disagree": 0}, "mean_difference": -0.155, "mean_absolute_difference_as_percent_of_the_mean_size": 34.1, "mean_absolute_difference_in_changes_between_members_as_percent_of_their_mean_size": 24.5}}}, {"quantity": "the top's height over the separated reactants, with the site neutral, any molecule in the gas and any carrier at the band edge of Ge, in eV", "methods_and_checks": ["Plane-wave PAW DFT, with waves that fade out about a cutoff of 510 eV and end at 561, the one k-point (¼, ¼, ¼) and 0.01 eV of Gaussian smearing. A learned potential proposed each route, and r²SCAN and HSE06 each relaxed its ends and its elastic band, unless a member's note says otherwise. The other hybrids are single points on HSE06's path, and the other functionals on r²SCAN's. Each member has its own lowest route, so the partner atoms can differ, as well as what the series changes. A route has a start and an end. Each is this route's own local minimum, with the reactants or the products side by side, and their lowest form can lie well under it. A site alone was relaxed once from the clean stack's structure, with no search for lower forms. Against 10 measured activation energies of H₂'s reaction with dangling bonds and of the H's loss, with zero-point terms, HSE06 was 0.35 eV off on average (16% of their size). That missed our marks, but beat predicting no change between like cases. The others' mean misses were: HISS 0.36 eV (17%), r²SCAN 0.39 eV (18%). At the Si and Ge of a channel, its barriers counted from H₂ in the gas were on average 0.33 eV too low (21%), and its energies to free an H atom 0.48 eV too high (18%). Some of the measured barriers count from H₂ dissolved in the oxide, which could move that first error by 0.1 eV (6%) either way. Those are all in Si, SiGe, SiC or SiO₂, and no other material's, passivant's or step's energy was checked."], "members": [{"member": "a dangling bond on Ge, backed by two Ge and one O, at H98, 0.6 Å into the Ge from interface 1, Ge(001) under SiO₂", "note": "In HSE06 and r²SCAN the H that is given off ends bonded to Ge86, and not as a free atom. In HSE06 and r²SCAN the program warned that an end may lie above its minimum, which would make the barrier from it too low. In HSE06 and r²SCAN an atom over 5 Å away moves by over 0.4 Å between the ends, so the energies may include a change in the stack itself. In HSE06 the path passes a well of at least 0.22 eV, so it is more than one step, and only one of its tops was climbed. In HSE06 the path dips at least 0.22 eV under its start on that side of the top, so the barrier from that dip is higher. In r²SCAN the path passes a well of at least 0.31 eV, so it is more than one step, and only one of its tops was climbed. In r²SCAN the path dips at least 0.31 eV under its start on that side of the top, so the barrier from that dip is higher."}, {"member": "a dangling bond on Si, backed by two O and one Ge, at H101, 1.1 Å into the amorphous SiO₂ from interface 2, Ge(001) under SiO₂", "note": "In r²SCAN another route's end, with the products placed otherwise, lies 0.32 eV under this one's, so the barrier from there is that much higher.", "HSE06": 0.96, "HISS": 0.89, "LC-ωPBE": 0.84, "r²SCAN": 0.64, "r²SCAN+rVV10": 0.36, "RPBE": 1.54}]}]}